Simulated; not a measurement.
{"formula": "Sc6IrPt5", "space_group": "Cmmm", "property": "plasma frequency and Fermi velocity", "method": {"name": "r²SCAN", "program": "The DFT code and BoltzTraP2 26.3.1", "known_error": "In our tests on 28 metals, its plasma frequencies missed the measured ones by 13% in the median and were mostly too high, most of all in the magnets Fe and FeSn, at 1.7 and 2.6 times the measured."}, "notes": ["BoltzTraP2 interpolated the bands from 2072 irreducible k-points. The sums over the Fermi surface are at 300 K, without spin–orbit coupling. The plasma frequency is Drude's, unscreened. All electrons are taken to have one mean free path λ, which isn't calculated. Correlations that make electrons heavier are left out."], "structure": {"cell": {"a": 4.643, "b": 13.929, "c": 6.507}, "sites": [["Sc", "4k", 0, 0, 0.2479], ["Sc", "8n", 0, 0.3348, 0.2484], ["Ir", "2b", 0.5, 0, 0], ["Pt", "2c", 0.5, 0, 0.5], ["Pt", "4i", 0, 0.1647, 0], ["Pt", "4j", 0, 0.1682, 0.5]], "relaxed_in": "r²SCAN", "starting_structure": "a calculated one from the Alexandria database"}, "values": {"plasma_frequency_eV": 6.47, "rms_fermi_velocity_1e5_m_per_s": 7.38, "resistivity_times_mean_free_path_1e-16_ohm_m2": 8.9, "lowest_plasma_frequency_eV": 6.36, "highest_plasma_frequency_eV": 6.56, "resistivity_times_mean_free_path_along_best_axis_1e-16_ohm_m2": 8.79, "resistivity_times_mean_free_path_along_worst_axis_1e-16_ohm_m2": 9.05}, "ground_state": {"method": "r²SCAN", "program": "dft", "energy_above_hull_meV_per_atom": 22, "magnetic_order": "none"}, "notes_on_the_results": {"notes": ["The plasma frequency is 6.56 eV along a, 6.49 along b and 6.36 along c, with a root mean square of 6.47. On their own k-mesh, these sums have 0.52 states per eV and atom at the Fermi level.", "The resistivity times λ is 8.79 × 10⁻¹⁶ Ω m² along a, 8.87 along c and 9.05 along b, with a harmonic mean of 8.90.", "The remaining notes are on the crystal's structure and ground state.", "The crystal's relaxation began in space group P2/m with 12 atoms in the primitive cell, and ended within 0.03 Å of the higher symmetry of space group Cmmm."]}, "run_times": {"this_property": ["r²SCAN single point with band energies, 8 runs (12 atoms, 192 k-points): from 13 s (bands at 108 k-points) to 40 s (bands at 1,036 k-points) on 16 vCPUs (AMD EPYC), summing to 3.5 min.", "BoltzTraP2, band interpolation and Boltzmann transport, 4 runs (12 atoms, 8 bands): from 7 s (108 irreducible k-points) to 29 s (2,072 irreducible k-points) on 4 vCPUs (AMD EPYC), summing to 52 s.", "Together these used 59 vCPU-minutes."]}}